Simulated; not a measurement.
{"formula": "Li2TiOS2", "space_group": "P2_1/c", "property": "electric field gradients and quadrupole couplings", "method": {"name": "r²SCAN", "program": "dft", "known_error": "In our tests on 74 crystals, 83 quadrupole couplings of various elements lay typically 10% from the measured ones, and within 25% four times in five, though small ones can be far off."}, "notes": ["The gradients are for atoms at rest. Vzz is the tensor's principal value of largest size. A coupling is the size of eQVzz/h, for the isotope's tabulated quadrupole moment Q (Stone, IAEA, INDC(NDS)-0833, 2021). A site's number counts its element's sites in the structure's order.", "The remaining notes are on the crystal's structure and ground state.", "The gap in r²SCAN is typically 20 to 30% too narrow, by our tests."], "caution": "Some of these results are doubtful; see the notes after them.", "values": {"sites": {"Li1": {"Vzz_1e21_V_per_m2": 0.04, "asymmetry": 0.65, "isotope": "7Li", "quadrupole_coupling_size_MHz": 0.039, "highest_NQR_line_MHz": 0.021}, "Li2": {"Vzz_1e21_V_per_m2": -0.077, "asymmetry": 0.38, "isotope": "7Li", "quadrupole_coupling_size_MHz": 0.074, "highest_NQR_line_MHz": 0.038}, "Ti": {"Vzz_1e21_V_per_m2": -2.75, "asymmetry": 0.23, "Vzz_axis": "at 36° to its shortest bond (to O)", "isotope": "49Ti", "quadrupole_coupling_size_MHz": 16.4, "highest_NQR_line_MHz": 3.5}, "O": {"Vzz_1e21_V_per_m2": -0.69, "asymmetry": 0.9, "isotope": "17O", "quadrupole_coupling_size_MHz": 0.429, "highest_NQR_line_MHz": 0.115}, "S1": {"Vzz_1e21_V_per_m2": -0.84, "asymmetry": 1.0, "isotope": "33S", "quadrupole_coupling_size_MHz": 1.41, "highest_NQR_line_MHz": 0.815}, "S2": {"Vzz_1e21_V_per_m2": 0.85, "asymmetry": 0.37, "isotope": "33S", "quadrupole_coupling_size_MHz": 1.43, "highest_NQR_line_MHz": 0.731}}}, "structure": {"cell": {"a": 6.434, "b": 12.456, "c": 5.539, "beta": 113.94}, "sites": [["Li", "4e", 0.0891, 0.1391, 0.0499], ["Li", "4e", 0.2911, 0.5563, 0.1759], ["Ti", "4e", 0.484, 0.1811, 0.6379], ["O", "4e", 0.4639, 0.6947, 0.1659], ["S", "4e", 0.1204, 0.1439, 0.5459], ["S", "4e", 0.2927, 0.5483, 0.6341]], "relaxed_in": "r²SCAN", "starting_structure": "a calculated one from the Materials Project"}, "ground_state": {"method": "r²SCAN", "program": "dft", "energy_above_hull_meV_per_atom": 61, "magnetic_order": "none"}, "notes_on_the_results": {"notes": ["Where the asymmetry is near 1, Vzz's sign and axis say little."]}, "run_times": {"this_property": ["r²SCAN single point with electric field gradients (24 atoms, 96 k-points): 5 s on 16 vCPUs (AMD EPYC)."]}}